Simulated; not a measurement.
{"formula": "Y7NiSe5", "space_group": "Cmcm", "property": "relaxed structure and formation energy", "method": {"name": "r²SCAN", "program": "dft", "known_error": "On compounds other than oxides and halides in our tests, it missed measured formation enthalpies by 0.06 eV per atom and volumes by 1.6% on average. Its competing phases and elements may have used any of our builds. Put on one zero, their energies agreed within 0.13 meV per atom in nine of ten, but about one magnetic run in fifty ended in another state."}, "notes": ["A learned potential took the relaxation's first steps, and DFT finished it. No distortion of lower symmetry was looked for, except any that an order of spins or orbitals brings, so the crystal may be unstable against one.", "The hull is built from a list of measured and predicted phases of these elements, in the same method. Most of those were relaxed by a learned potential and then loosely by DFT, which in a few left the potential's cell as it was.", "In our tests the cohesive energies of 22 transition metals missed by 0.4 eV per atom on average, and a compound carries its elements' errors in proportion.", "The states at the Fermi level are averaged over about 0.1 eV.", "A label such as Y1 counts that element's sites, in the structure's order.", "The formation energy is relative to hcp Y (ferromagnetic in r²SCAN, unlike the real metal; the moments lower that metal by about 40 meV per Y atom), ferromagnetic fcc Ni and trigonal Se.", "Our list of phases has no other structure of this formula, so none was compared."], "values": {"formation_energy_eV_per_atom": -1.602, "energy_above_hull_meV_per_atom": 59, "cohesive_energy_eV_per_atom": 5.15, "band_gap_eV": 0.0, "states_at_fermi_level_per_eV_per_atom": 0.5, "unenhanced_sommerfeld_coefficient_mJ_per_K2_per_mol_of_atoms": 1.19, "density_g_per_cm3": 5.59, "volume_Å3_per_atom": 24.6, "magnetic_order": "none", "dimensions_of_bonding": 3, "is_polar": false, "nearest_neighbours_Å": {"Y–Se": 2.8, "Y–Ni": 2.81}, "neighbours": {"Y1": "2 Ni at 2.81 Å and 2 Se at 2.91 Å", "Y2": "5 Se (2 at 2.84, 2 at 2.87 and 1 at 3.09 Å) and 1 Ni at 3.52 Å", "Y3": "3 Se (1 at 2.88 and 2 at 2.92 Å), 2 Ni at 2.91 Å and 1 Y at 3.31 Å", "Y4": "6 Se at 2.80 to 2.88 Å [YSe₆ octahedron]", "Ni": "8 Y (2 at 2.81, 4 at 2.91 and 2 at 3.52 Å)", "Se1": "6 Y (4 at 2.86 and 2 at 3.09 Å)", "Se2 and Se3": "6 Y at 2.80 to 2.92 Å"}, "shortest_distances_of_other_pairs_Å": {"Ni–Ni": 3.95}, "lowest_mixture_of_other_formulas": [{"formula": "Y6NiSe5", "space_group": "C2/m", "share_of_atoms": 0.923, "formation_energy_eV_per_atom": -1.799, "structure_is_from": "Alexandria"}, {"formula": "Y", "share_of_atoms": 0.077}], "energy_above_that_mixture_meV_per_atom": 59}, "structure": {"cell": {"a": 3.946, "b": 13.329, "c": 24.321}, "sites": [["Y", "4c", 0, 0.4551, 0.25], ["Y", "8f", 0, 0.0891, 0.6172], ["Y", "8f", 0, 0.2024, 0.182], ["Y", "8f", 0, 0.3613, 0.538], ["Ni", "4c", 0, 0.805, 0.25], ["Se", "4a", 0, 0, 0], ["Se", "8f", 0, 0.2791, 0.0715], ["Se", "8f", 0, 0.4437, 0.6441]], "relaxed_in": "r²SCAN", "before_relaxation": {"source": "a calculated one from the Alexandria database", "space_group": "Cmcm", "cell": {"a": 3.947, "b": 13.436, "c": 24.37}, "sites": [["Y", "4c", 0, 0.4528, 0.25], ["Y", "8f", 0, 0.0872, 0.616], ["Y", "8f", 0, 0.2045, 0.1814], ["Y", "8f", 0, 0.3614, 0.5389], ["Ni", "4c", 0, 0.8053, 0.25], ["Se", "4a", 0, 0, 0], ["Se", "8f", 0, 0.2804, 0.071], ["Se", "8f", 0, 0.4428, 0.6456]]}}, "notes_on_the_results": {"notes": ["Through its 2 to 6 Se, each Y shares edges with 0 to 12 Y, and corners with 6 to 10 Y (Y–Se–Y 82 to 180°). That count leaves out Ni.", "No lower state came from starting with parallel spins."]}, "run_times": {"relaxation_and_ground_state": ["The learned potential PET-OMat, first guess at the structure, which DFT may not use (26 atoms): 8 s on 4 vCPUs (Intel Xeon).", "r²SCAN single point (26 atoms, 20 k-points, spin-polarised): 1.8 min on 4 vCPUs (Intel Xeon).", "r²SCAN single point, 4 runs (26 atoms): from 23 s (54 k-points, light settings) to 64 s (54 k-points, spin-polarised, light settings) on 16 vCPUs (Intel Xeon), summing to 3.3 min.", "r²SCAN relaxation (26 atoms, 80 k-points, 5 steps): 1.8 min on 16 vCPUs (Intel Xeon).", "r²SCAN single point with band energies (26 atoms, 80 k-points, bands at 90 k-points): 77 s on 16 vCPUs (Intel Xeon).", "Together these used 1.8 vCPU-hours."]}}